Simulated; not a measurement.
{"formula": "Y3Mg2TiS8", "space_group": "R-3m", "property": "surface energy and band edges", "of": {"face": "(0 0 0 1)", "termination": "half a plane of Ti, with Mg at 0.78 Å beneath it as cut"}, "method": {"name": "r²SCAN on a slab, with HSE06 for the band edges that are marked so", "program": "dft", "known_error": "Magnets with a gap are untested, and on ten faces of other crystals ionisation energies were on average 0.8 eV too low in r²SCAN and 0.4 eV off in HSE06, and up to 1.7 and 1.1 too low."}, "notes": ["The slab was started in the crystal's magnetic order, and no other was tried at the face.", "The band edges given are the crystal's own.", "The surface stress is rough: in our test on one face of a metal, it went from 0.8 to 1.9 N/m with the mesh and the thickness.", "The moments are sizes, for each element's outermost atoms, however deep those lie. Each is within a sphere whose radius is about 0.4 of its atom's shortest bond, so a change in that bond at the face changes the value by that alone.", "The cut leaves half of one plane on each side, and a face that ends in a whole plane can have very different values.", "The cut breaks 5.7 Ti–S (2.56 Å) and 3.8 Mg–S (2.43 Å) bonds per nm², for the two new faces together.", "The slab's atoms weren't shaken in DFT, so any distortion that orders the orbitals at the face may have been missed. In our tests with a U on six faces whose ions have a choice of orbitals, shaking lowered two surface energies, by 12 and 23%.", "The slab is bare and stoichiometric. A learned potential (PET-OMat) chose its cut and starting positions, from which r²SCAN relaxed it, with its middle held. A reconstruction may have been missed.", "The remaining notes are on the crystal's structure and ground state.", "r²SCAN can choose the wrong magnetic order, or give one to a crystal that really has none."], "caution": "Some of these results are doubtful; see the notes after them.", "values": {"surface_energy_J_per_m2": 0.81, "ionisation_energy_eV": 4.4, "electron_affinity_eV": 3.96, "ionisation_energy_hse06_eV": 5.27, "electron_affinity_hse06_eV": 3.24, "work_function_eV": 4.31, "gap_at_face_eV": 0.0, "tensile_surface_stress_averaged_over_directions_N_per_m": -0.7, "outer_atoms_move_out_from_slab_middle_A": {"Ti": -0.51}, "moment_within_spheres_of_topmost_atoms_μB": {"Ti": 0.9}, "their_moment_within_spheres_in_the_crystal_μB": {"Ti": 0.81}}, "structure": {"cell": {"a": 7.798, "c": 18.72}, "sites": [["Y", "9d", 0.5, 0, 0.5], ["Mg", "6c", 0, 0, 0.3752], ["Ti", "3a", 0, 0, 0], ["S", "6c", 0, 0, 0.2456], ["S", "18h", 0.1555, 0.8445, 0.0785]], "relaxed_in": "r²SCAN", "starting_structure": "a calculated one from the Materials Project", "slab": {"atoms": 84, "thickness_A": 18.7, "surface_cell": {"a": 7.8, "b": 13.51, "gamma": 90.0}}}, "ground_state": {"method": "r²SCAN", "program": "dft", "energy_above_hull_meV_per_atom": 47, "magnetic_order": "ferromagnetic", "kind_of_order_is_decided_in_this_method": false}, "notes_on_the_results": {"notes": ["The slab has next to no gap. That may be because its faces have states of their own, but also because its d or f electrons have filled other orbitals than in the crystal, so all its values are doubtful.", "HSE06 was run on a mesh that is coarse for a slab with no gap, so its band edges are less sure.", "The remaining notes are on the crystal's structure and ground state.", "The magnetic order is undecided, since the lowest states are too close to rank with confidence.", "The gap depends on the order: in r²SCAN and on the same k-points, another state, with opposed spins and no net moment, has a gap that is 0.11 eV wider.", "Without a U, the gap in r²SCAN of a compound with moments on an open d shell can be several times too narrow."]}, "run_times": {"this_property": ["The learned potential PET-OMat, first guess at the structure, which DFT may not use (14 atoms): 7 s on 4 vCPUs (AMD EPYC).", "The learned potential PET-OMat, screening and relaxations of candidate slabs, 5 runs (at most 96 atoms): from 90 s (1 face) to 8.6 min (13 faces) on 16 vCPUs, summing to 18 min.", "r²SCAN single point, 17 runs (spin-polarised): from 47 s (28 atoms, 72 k-points) to 6.5 min (70 atoms, 40 k-points, cell with vacuum) on 16 vCPUs (AMD EPYC), summing to 37 min.", "r²SCAN single point, 2 runs (14 atoms, spin-polarised): 51 s (108 k-points) and 62 s (112 k-points) on 4 vCPUs (AMD EPYC).", "r²SCAN relaxation in a fixed cell, 5 runs (spin-polarised, cell with vacuum): from 1.8 min (56 atoms, 6 k-points, 7 steps) to 9.7 min (84 atoms, 6 k-points, 12 steps) on 16 vCPUs (AMD EPYC), summing to 20 min.", "r²SCAN single point with band energies, 2 runs (84 atoms, spin-polarised, cell with vacuum): 4.9 min (12 k-points, bands at 17 k-points) and 6.6 min (28 k-points, bands at 14 k-points) on 16 vCPUs (AMD EPYC).", "r²SCAN single point with band energies, 2 runs (14 atoms, bands at 1 k-point, spin-polarised): 10 s (3×3×3 k-mesh) and 14 s (4×4×4 k-mesh) on 4 vCPUs (AMD EPYC).", "HSE06 single point with band energies (14 atoms, 3×3×3 k-mesh, bands at 2 k-points, spin-polarised): 21 s on 16 vCPUs (AMD EPYC).", "HSE06 single point, 2 runs (56 atoms, 6 k-points, spin-polarised, cell with vacuum): 8.5 to 12 min each on 16 vCPUs (AMD EPYC).", "Together these used 29 vCPU-hours.", "These runs were for 5 cuts of its faces together."]}}